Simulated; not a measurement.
{"material": "amorphous Ge₁₂Se₅₀Te₃₈", "nominal_atomic_percent": {"Ge": 12.0, "Se": 50.0, "Te": 38.0}, "how_its_cells_were_made": "A learned potential (a NEP) cooled 6 melts of about 100 atoms (starting temperature 1200 K) at 0.7 K/ps, under 0.3 GPa, and another, PET-MAD, annealed them. VASP, in r²SCAN+rVV10 without spin, then relaxed each glass's atoms and volume at 0 K. The melts were cooled under a load, which was chosen to bring six trial glasses near their measured densities. So fast a quench leaves more disorder than a real glass has, and the composition may really crystallise or unmix.", "cell": "Number 3 of 6. One cell's values scatter about the glass's.", "atoms_in_the_cell": {"Ge": 12, "Se": 50, "Te": 38}, "structure": {"method": "A learned potential's quench, last relaxed in r²SCAN+rVV10 by our DFT code.", "cubic_cell_side_angstrom": 14.932, "positions_angstrom": {"Ge": [[7.91, 0.47, 4.85], [11.72, 9.85, 12.17], [6.81, 0.48, 8.59], [8.47, 3.25, 10.16], [10.16, 1.27, 7.67], [0.74, 1.99, 2.29], [3.98, 11.69, 14.37], [1.26, 3.8, 14.14], [4.19, 8.8, 9.52], [8.95, 1.51, 13.32], [7.25, 4.67, 13.27], [12.18, 12.74, 12.91]], "Se": [[14.64, 3.3, 6.82], [13.44, 14.75, 12.74], [9.66, 6.53, 5.2], [3.76, 9.99, 7.44], [10.99, 12.79, 0.11], [12.27, 4.38, 9.99], [7.05, 10.7, 9.33], [12.44, 11.35, 1.4], [6.33, 1.31, 6.38], [4.17, 13.2, 5.0], [5.14, 5.72, 13.52], [8.61, 5.88, 14.82], [3.12, 2.55, 13.32], [10.47, 8.58, 0.65], [8.02, 5.37, 11.1], [0.18, 5.08, 12.46], [12.4, 0.92, 8.41], [14.66, 2.24, 0.15], [10.58, 10.35, 7.97], [6.79, 2.38, 13.73], [1.95, 14.83, 2.18], [11.03, 11.86, 11.01], [3.0, 6.97, 4.76], [0.4, 14.36, 9.45], [13.75, 7.97, 14.68], [10.22, 0.94, 5.31], [7.37, 1.7, 2.85], [4.85, 9.45, 14.64], [8.95, 14.48, 8.76], [5.2, 13.69, 9.0], [12.56, 7.96, 11.09], [1.35, 5.15, 6.16], [8.84, 14.13, 12.86], [10.2, 2.29, 11.48], [14.05, 10.84, 6.51], [4.67, 12.82, 1.43], [6.33, 2.22, 10.1], [3.91, 4.37, 12.06], [6.57, 8.47, 9.84], [13.88, 1.62, 3.83], [0.42, 13.78, 11.79], [9.74, 9.41, 13.43], [9.34, 3.49, 7.97], [13.83, 6.84, 4.18], [3.31, 6.61, 9.49], [5.6, 12.41, 12.71], [13.59, 10.86, 13.27], [1.76, 11.84, 13.93], [12.19, 13.51, 8.24], [10.31, 1.9, 0.31]], "Te": [[6.59, 10.94, 6.84], [13.01, 13.03, 5.78], [0.04, 8.87, 2.85], [8.28, 7.05, 7.31], [1.8, 13.13, 6.07], [5.84, 7.36, 5.99], [5.64, 4.61, 5.59], [7.38, 13.07, 3.93], [8.54, 4.54, 3.93], [7.11, 13.47, 14.67], [4.11, 14.45, 11.14], [3.39, 11.21, 3.15], [3.35, 3.98, 7.29], [14.59, 3.54, 10.44], [2.27, 11.81, 8.66], [10.91, 11.41, 3.67], [1.3, 7.94, 14.01], [0.87, 7.13, 8.9], [12.59, 4.6, 6.12], [2.11, 5.66, 0.82], [7.11, 5.84, 1.94], [2.22, 1.24, 9.64], [12.1, 9.13, 6.39], [1.69, 9.1, 5.08], [12.42, 6.36, 8.3], [2.65, 1.16, 6.72], [2.66, 3.58, 2.93], [11.89, 6.23, 2.63], [0.21, 8.97, 10.99], [3.72, 0.86, 3.8], [13.13, 5.54, 0.28], [14.48, 12.76, 2.4], [12.81, 0.07, 2.13], [9.03, 9.71, 2.37], [9.23, 11.79, 6.11], [9.11, 0.1, 1.76], [2.99, 10.27, 11.27], [3.16, 8.81, 1.48]]}}, "density": {"method": "The volume that VASP's r²SCAN+rVV10 gave after the learned potential's quench.", "known_error": "It was about 4% under the measured density in 32 chalcogenide glasses and films.", "g_per_cm3": 4.82}, "thermal_conductivity": {"method": "Calculated by the harmonic theory of Allen and Feldman, in r²SCAN+rVV10 without spin, by our plane-wave PAW DFT code. That relaxed the cell's atoms again at its volume, to 0.003 eV/Å, and found its force constants by perturbation theory, at 300 eV and Γ. They were interpolated to 4×4×4 wavevectors. The long-ranged forces of the Born charges are left out in this cell, and the levels there are smeared by 0.05 eV. A mode's diffusivity sums its couplings to the others by the heat flux, and we gave that sum's delta function a Gaussian's standard deviation of 0.32 meV, which is four spacings of the lower half of the modes. The modes have Bose–Einstein statistics, and the structure is frozen at every temperature. Anharmonicity, the long free paths of sound waves, any electrons' heat and a film's interfaces are left out.", "known_error": "It usually reads low, and it failed its check on changes. For about 35 chalcogenide glasses and films at room temperature, it gave a median of about 0.75 of the measured value, and 0.6 to 1.15 for eight in ten. Most bulk selenides read about 0.7, as did Ge₂Sb₂Te₅, the best-measured film, while one laboratory's films and two Te-rich glasses mostly read high. It followed the changes among bulk Ge–Ga–Se glasses, but among like tellurides it did worse than assuming none. Other temperatures are unchecked, and many such glasses soften or crystallise below 600 K.", "at_300_k_w_per_m_k": 0.135, "along_x_y_and_z_at_300_k_w_per_m_k": [0.115, 0.134, 0.155], "by_temperature_w_per_m_k": {"100 K": 0.126, "150 K": 0.131, "200 K": 0.133, "250 K": 0.134, "300 K": 0.135, "400 K": 0.135, "500 K": 0.135, "600 K": 0.136}, "notes_on_the_results": {"cautions": ["Its response to a field was very uneven, or off by over 10% by the program's estimate, so it was run again without the field."]}}, "run_times": ["r²SCAN+rVV10 relaxation, perturbation theory with a field and Allen–Feldman sums in our DFT code (100 atoms): 2,840 s on 16 vCPUs (AMD EPYC).", "r²SCAN+rVV10 relaxation, perturbation theory and Allen–Feldman sums in our DFT code (100 atoms): 3,018 s on 16 vCPUs (AMD EPYC)."]}